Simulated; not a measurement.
{"material": "amorphous In₆₀Ga₃₅Sn₅ oxide", "nominal_atomic_percent": {"Ga": 13.86, "In": 23.76, "O": 60.4, "Sn": 1.98}, "how_its_cells_were_made": "The learned potential PET-MAD-S 1.6 cooled 6 melts of about 101 atoms (starting temperature 3200 to 3600 K) at 71 to 80 K/ps, with its pressure corrected to DFT's, to 45% of their starting temperature, and then to 300 K in a few ps. VASP, in r²SCAN+rVV10 without spin, then relaxed each glass's atoms and volume at 0 K. Springs kept the hot anions from pairing. So fast a quench leaves more disorder than a real glass has, and the composition may really crystallise or unmix.", "cells": 6, "density": {"method": "The volume that VASP's r²SCAN+rVV10 gave after the learned potential's quench.", "known_error": "It was 4% from the measured density (root mean square) in 45 oxide glasses and dense films.", "g_per_cm3": 6.46}, "thermal_conductivity": {"method": "Calculated by the harmonic theory of Allen and Feldman, in r²SCAN+rVV10 without spin, by our plane-wave PAW DFT code. That relaxed each cell's atoms again at its volume, to 0.003 eV/Å, and found its force constants by perturbation theory, at 500 eV and Γ. They were interpolated to 4×4×4 wavevectors, with the long-ranged forces of the Born charges. A mode's diffusivity sums its couplings to the others by the heat flux, and we gave that sum's delta function a Gaussian's standard deviation of 0.99 to 1 meV, which is four spacings of the lower half of the modes. The modes have Bose–Einstein statistics, and the structure is frozen at every temperature. Anharmonicity, the long free paths of sound waves, any electrons' heat and a film's interfaces are left out.", "known_error": "It usually reads low, and it failed its check on films. For about 55 bulk oxide glasses at room temperature, it gave a median 0.8 of the measured value, and 0.65 to 1.1 for eight in ten. About a quarter of those were measured as diffusivities, which we multiplied by our own heat capacities. For 19 oxide and nitride films the median was 0.8 too, but that range was 0.5 to 1.6, and it predicted the changes between one laboratory's films no better than assuming none. In–Zn and In–Ga–Zn oxides read 0.45 to 0.75, and no oxide of Hf or Zr could be checked. Other temperatures are nearly unchecked, and the cold values can be much lower still, as Si₃N₄'s was at 100 K.", "numerical_tests": "In tests on three to fourteen oxide cells each, other k-points, a higher cutoff or HSE06 moved the value at 300 K by under 2%. Twice the atoms moved Al₂O₃'s by 2%, and SiO₂'s by −1 ± 8%. VASP's force constants, with our own sum, agreed within 3% in two cells.", "at_300_k_w_per_m_k": 0.795, "its_standard_error_over_the_cells": 0.01, "by_cell_at_300_k_w_per_m_k": {"1": 0.815, "2": 0.768, "3": 0.771, "4": 0.789, "5": 0.826, "6": 0.801}, "thermal_diffusivity_at_300_k_mm2_per_s": 0.311, "by_temperature_w_per_m_k": {"100 K": 0.44, "150 K": 0.582, "200 K": 0.681, "250 K": 0.748, "300 K": 0.795, "400 K": 0.852, "500 K": 0.883, "600 K": 0.901}}, "minimum_thermal_conductivity": {"method": "Cahill and Pohl's formula, for comparison, with the speeds of sound from Voigt's averages of VASP's r²SCAN+rVV10 elastic constants. For those a learned potential proposed how the ions follow a strain.", "known_error": "For about 75 oxides and nitrides, the value at 300 K was a median 1.0 times the measured one, and 0.7 to 1.6 for eight in ten. Such cells' Young's moduli average about a fifth under the measured ones, so the speeds are probably a tenth low.", "longitudinal_and_transverse_speeds_km_per_s": [5.08, 2.56], "at_300_k_w_per_m_k": 0.94, "at_high_temperature_w_per_m_k": 1.0}, "thermodynamics": {"method": "Our harmonic sums over the same r²SCAN+rVV10 modes of our DFT code, at constant volume.", "known_error": "They weren't checked against measurements. They leave out anharmonicity, expansion, the glass transition and the configurational entropy.", "heat_capacity_j_per_g_k": {"100 K": 0.174, "150 K": 0.254, "200 K": 0.316, "250 K": 0.362, "300 K": 0.395, "400 K": 0.437, "500 K": 0.46, "600 K": 0.474}, "vibrational_entropy_at_300_k_j_per_k_and_mole_of_atoms": 21.3, "zero_point_energy_mev_per_atom": 64.1}, "vibrations": {"method": "Our sums over the same harmonic r²SCAN+rVV10 modes and Allen–Feldman diffusivities of our DFT code, with the cells pooled. A participation ratio is 1 where all atoms share a mode's energy equally.", "known_error": "They weren't checked against measurements. In four cells of various glasses, VASP's wavenumbers agreed within about 5 cm⁻¹ (root mean square). So small a cell describes the lowest band poorly, and overstates a localised mode's participation ratio.", "columns": ["per cent of the modes", "their mean diffusivity in mm²/s", "per cent of the conductivity at 300 K", "their mean participation ratio at Γ", "per cent of the infrared intensity at Γ, by the Born charges of every cell"], "by_wavenumber_per_cm": {"0 to 50": [1.8, 0.86, 6.5, 0.16, 0.2], "50 to 100": [8.6, 0.466, 16.4, 0.26, 1.5], "100 to 150": [11.3, 0.402, 18.2, 0.32, 2.5], "150 to 200": [9.9, 0.363, 14.0, 0.37, 4.3], "200 to 250": [9.2, 0.287, 9.9, 0.39, 6.7], "250 to 300": [7.8, 0.218, 6.1, 0.37, 8.4], "300 to 350": [6.5, 0.222, 4.9, 0.31, 8.6], "350 to 400": [6.0, 0.25, 4.8, 0.28, 12.7], "400 to 450": [6.0, 0.26, 4.6, 0.27, 13.3], "450 to 500": [6.2, 0.256, 4.3, 0.27, 14.0], "500 to 550": [6.2, 0.238, 3.7, 0.26, 9.7], "550 to 600": [5.9, 0.215, 2.9, 0.24, 6.4], "600 to 650": [5.5, 0.176, 2.0, 0.19, 4.6], "650 to 700": [4.8, 0.137, 1.2, 0.14, 3.9], "700 to 750": [2.8, 0.076, 0.4, 0.07, 2.3], "750 to 800": [1.3, 0.026, 0.1, 0.04, 0.8], "800 to 850": [0.2, 0.014, 0.0, 0.02, 0.2]}}, "dielectric_response": {"method": "Perturbation theory in r²SCAN+rVV10 by our DFT code, on a shifted 2×2×2 mesh, with the ions' part from the harmonic modes at Γ. One soft mode can dominate that part in a cell, so these are medians over every cell.", "known_error": "These weren't themselves checked against measurements. In 356 oxide cells both constants were a median 2% above those of a method in VASP, whose static constant erred by about 25% against measured oxides. That one was 1.6 to 1.8 times too high for five of nine films with much La or Zr, and only 0.4 to 0.6 of the four highest measured constants, those of Nb₂O₅, SrTa₂O₆, LaLuO₃ and a bismuth borate.", "electronic_dielectric_constant": 4.25, "static_dielectric_constant": 15.5, "mean_born_charges_e": {"Ga": 2.97, "In": 3.3, "O": -2.11, "Sn": 3.98}}, "run_times": ["r²SCAN+rVV10 relaxation, perturbation theory with a field and Allen–Feldman sums in our DFT code, 6 runs (101 atoms): 587 to 727 s each on 16 vCPUs (AMD EPYC)."]}